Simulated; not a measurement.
{"formula": "Y6CoSe5", "space_group": "C2/m", "property": "orbital make-up of the electronic states", "method": {"name": "r²SCAN, with Löwdin's projections of the states", "program": "our DFT code", "known_error": "In our tests on 61 crystals, our DFT code and VASP agreed within 0.05 eV on a centre and 1 point on a share nine times in ten, but another choice of orbitals often changes a share by 10 to 60% of itself, and typically moves a centre by 0.1 eV, or by 0.3 for an early metal's d and 0.7 for a metal's p."}, "notes": ["Our DFT code projects the states on free atoms' orbitals, made orthogonal by Löwdin's method, and our own script averages over energy, so counts and shares are approximate.", "A shell's centre is the mean energy of the middle 80% of its filled states, over all its element's atoms, and its marks are the means around their 10% and 90% points. Its count includes its share of the bonds, so a formally empty shell has one too.", "Energies are from the Fermi level, and states are counted down to −12 eV, or −17 for Y 4d and Se 4p. A shell may have gaps between its marks, so its centre is a mean and needn't be a level. Weight in a distant band can pull a mark far out, and the centre too.", "Densities of states are of both spins, and are converged to about 5%, except beside narrow peaks and in dips. Those at the Fermi level are averaged over about 0.1 eV, so beside a steep edge they take in its tail.", "The rest of the states lies in shells that aren't named, such as most elements' outer s, or in no orbital, as between the atoms. Most metals' empty p shells aren't projected on, so their neighbours' counts and shares take in part of that weight.", "The d shell of Y is wide enough to take in part of the neighbours' states, so its weight in the filled states and at the Fermi level can be too high.", "These states are calculated without spin–orbit coupling, which would split Se 4p.", "The remaining notes are on the crystal's structure and ground state.", "r²SCAN can give a metal moments that are too large, or that the real one lacks, and can choose the wrong order."], "structure": {"cell": {"a": 7.102, "b": 12.297, "c": 7.065, "beta": 109.34}, "sites": [["Y", "4i", 0.2243, 0, 0.7694], ["Y", "8j", 0.2293, 0.1527, 0.2311], ["Co", "2a", 0, 0, 0], ["Se", "2d", 0, 0.5, 0.5], ["Se", "4g", 0, 0.3347, 0], ["Se", "4h", 0, 0.1758, 0.5]], "relaxed_in": "r²SCAN", "starting_structure": "a calculated one from the Alexandria database"}, "values": {"filled_shells": {"Y 4d": {"electrons_per_atom": 2.1, "centre_eV": null, "lower_mark_eV": null, "upper_mark_eV": -0.3}, "Co 3d": {"electrons_per_atom": 7.9, "centre_eV": -1.82, "lower_mark_eV": -2.3, "upper_mark_eV": -1.4}, "Se 4p": {"electrons_per_atom": 4.7, "centre_eV": -4.58, "lower_mark_eV": -5.7, "upper_mark_eV": -3.5}}, "states_at_the_fermi_level_per_eV_per_atom": 0.38, "mean_states_per_eV_per_atom_in_ranges_from_the_fermi_level": {"−1.5 to 0 eV": 0.44, "−0.3 to 0 eV": 0.37, "0 to 0.3 eV": 0.29, "0 to 1.5 eV": 0.44}, "shares_at_the_fermi_level_percent": {"Y 4d": 77, "Se 4p": 5, "Co 3d": 3, "the rest": 15}, "states_at_the_fermi_level_per_eV_per_atom_of_its_element": {"Y 4d": 0.58, "Co 3d": 0.13, "Se 4p": 0.045}}, "ground_state": {"method": "r²SCAN", "program": "our DFT code", "energy_above_hull_meV_per_atom": 0, "magnetic_order": "ferrimagnetic"}, "notes_on_the_results": {"notes": ["Part of Y 4d lies far down, among the s bands, which pull its lower mark down to −8.9 eV, and can pull its centre too, which comes out at −2.95 eV, so neither is given as a value.", "Within 1.5 eV of the Fermi level the density of states, per eV and atom and averaged over about 0.1 eV, is highest (1.27) at −1.45 eV. It stays above half of that from −1.58 to −1.32 eV, which reaches beyond those 1.5 eV. Within 1.5 eV of the Fermi level it is lowest (0.016) at −1.10 eV."]}, "run_times": {"this_property": ["Our DFT code, r²SCAN single point with density of states (12 atoms, 6×6×6 k-mesh, 1,210-point k-mesh for the density of states, spin-polarised): 8.5 min on 16 vCPUs (AMD EPYC)."]}}